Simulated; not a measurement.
{"title": "Infrared bands before and after a step. GeH₄(g) → GeH₃* + H*, at two bonded surface atoms (bare Ge and bare Ge) on otherwise H-covered Si(110)", "sort": "dissociative adsorption", "process": "epitaxy on Si from the vapour, or its doping, pretreatment or contamination", "equation": "GeH₄(g) → GeH₃* + H*", "surface": "H-covered Si(110): unreconstructed. Each dangling bond bears H, except at the reacting site. The site is two bonded surface atoms (Ge and Ge), which are bare. What it costs to uncover a site isn't counted. In the equation, * marks a group on the surface.", "molecules": ["germane"], "series": [{"series": "dissociative adsorption, as the site's atoms change (reaction: GeH₄(g) → GeH₃* + H*; crystal: Si; face: (110); cover of the other sites: H; site: two bonded surface atoms)", "what_changes": "the site's atoms", "here": "at two bonded surface atoms (bare Ge and bare Ge)"}, {"series": "dissociative adsorption, as the face changes (reaction: GeH₄(g) → GeH₃* + H*; crystal: Si; cover of the other sites: H; site's atoms: Ge and Ge)", "what_changes": "the face", "here": "(110), at two bonded surface atoms (bare Ge and bare Ge)"}, {"series": "dissociative adsorption, as the reaction changes (crystal: Si; face: (110); cover of the other sites: H; at two bonded surface atoms (bare Ge and bare Ge))", "what_changes": "the reaction", "here": "GeH₄(g) → GeH₃* + H*"}], "method": {"structures": "The slab has 5 atomic layers, and was built at the bulk's r²SCAN+rVV10 lattice constants. Its lowest layer is held, as is the underside's ending of H. The top's reconstruction and cover were chosen, and weren't tested against others. A learned potential (or in a few steps a rule) proposed the step's product, and r²SCAN+rVV10 in our DFT code relaxed it and the surface before the step. Lower forms may exist. The periodic cell is 11.53 by 10.87 Å at 90°, with about 10 Å of vacuum along z. For this record each method relaxed all but the 24 held atoms again, in that same cell, by our quasi-Newton optimiser on VASP's forces, to 0.015 eV/Å unless a doubt says otherwise.", "dft": "Plane-wave PAW DFT in VASP 6.6.1, with a cutoff of 520 eV, a 2×2 mesh of k-points shifted from Γ by 0.5 and 0.5 of a step, Gaussian smearing of 0.02 eV, a dipole correction, and no spin unless a note says so. A value is r²SCAN+rVV10's unless it names another method.", "vibrations": "Each method's force constants are from central differences of its forces, at ±0.03 Å, or ±0.015 Å for an H on C, N, O, F or another H. Only the atoms whose positions are listed move: the added and the reacting groups, some other groups whose bond to H the step stretches, shortens or turns, and some of the atoms that hold them. The others are held in place, and atoms that a translation of the slab relates share their constants.", "bands": "A band gathers nearby modes with one assignment, and gives their summed intensity and their mean wavenumber, weighted by the intensities of r²SCAN+rVV10's modes. Another method's modes, and those with every moving H replaced by D, are matched by overlap, and left out where that is poor. Modes under 300 cm⁻¹ aren't given, nor the slab's own, nor most that are dark because like groups move out of phase. A band's coupling is the kinetic energy that the held neighbours would have as free masses, as a share of its own. It's stated from 4%, where the band is less sure, and the band is left out from 8%, or from 30% for a ligand's own motion. Some that are given still lie among the slab's own phonons, and would mix with them.", "assignments": "Our code makes the assignments, by each bond's share of the potential energy and the bends' kinetic energies. Shares are rough for bends, and for bonds in a ring or a bridge, so a name with a share under half is unsure too. “On” lists a group's bonded neighbours, and a dash says nothing of a bond's order. Symmetric and antisymmetric compare a bridge's bonds to like atoms, and otherwise the like bonds of the atom that is named first. A force constant is the Cartesian one between the bond's two atoms, along the bond, and not a valence one.", "intensities": "An intensity is the usual double-harmonic one, per mole of cells, for only the named directions of the field. The normal one is from the slope of the whole cell's dipole, so it includes the slab's screening, and is that for a field in the vacuum. That slope is found from the forces in fields of ±0.1 V/Å. The in-plane one sums both directions, from PBEsol's Born charges by perturbation theory, with no dipole correction. These are rough on so few k-points, and what their sum misses zero by is taken off the slab's own heavy atoms. ", "anharmonicity": "“With anharmonicity” is an estimate for stretches of H, which takes each bond as a Morse oscillator whose exponent is from DFT's forces at ±0.06 Å, with one exponent for all of a carbon's H. It's rough for hydrogen-bonded groups."}, "known_errors": ["Against 31 measured bands of groups on semiconductors, r²SCAN+rVV10's wavenumbers (with anharmonicity for stretches of H, and otherwise harmonic) are a median 0.6% off, or 12 cm⁻¹, with 12 too high. 30 are within 6%, and the worst is 7% off. Of 23 differences of 20 cm⁻¹ or more between like bands, 23 have the right sign, and their median error is 30%. That passed our marks, which were a median of 2.5%, nine in ten within 6%, four signs in five, and differences to 50%.", "Intensities weren't checked on surfaces. In 21 measured bands of 8 small gases, r²SCAN+rVV10's are a median 18% off, and lie between 0.7 and 1.6 times the measured ones, which are themselves unsure by 10 to 20%.", "On 10 structures, letting one more shell of atoms move moved the bands above 1200 cm⁻¹ by a median of under 0.1% (at most 0.9%), and moved or split the lower ones by a median 0.7% (at most 7.4%). The former's intensities of over 10 km/mol changed by a median of under 1% (at most 87%).", "On 10 structures, a cutoff of 800 eV with finer grids (or on a metal a finer k-mesh and semicore shells) moved the bands above 1200 cm⁻¹ by a median 0.4% (at most 0.9%), and moved or split the lower ones by a median 0.2% (at most 2.1%). The former's intensities of over 10 km/mol changed by a median 3% (at most 25%).", "Wavenumbers are unscaled, and are for this one structure at rest, with its periodic images moving in phase. Overtones, Fermi resonances, line widths, temperature, other conformers and sites, and coupling to groups that are held are all left out."], "before_the_step": {"moving_atoms": "SiH", "modes_given": "3 of 6", "bands": [{"assignment": "Si–H stretch of SiH on Ge and two Si", "at": "Si4", "modes": 1, "harmonic_per_cm": {"r²SCAN+rVV10": 2129, "rev-vdW-DF2": 2049, "PBEsol": 2061}, "with_anharmonicity_per_cm": 2048, "harmonic_with_D_per_cm": 1531, "bond_Å": {"r²SCAN+rVV10": 1.497, "rev-vdW-DF2": 1.511, "PBEsol": 1.513}, "force_constant_eV_per_Å2": 15.6}, {"assignment": "bend of SiH on Ge and two Si", "at": "Si4", "modes": 2, "harmonic_per_cm": {"r²SCAN+rVV10": 620, "rev-vdW-DF2": 595, "PBEsol": 583}, "range_per_cm": [609, 639], "harmonic_with_D_per_cm": 459, "normal_intensity_km_per_mol": {"r²SCAN+rVV10": 1.3, "rev-vdW-DF2": 1.3, "PBEsol": 0.9}, "in_plane_intensity_km_per_mol": {"PBEsol": 510}}], "agreement": "rev-vdW-DF2's wavenumbers lie a mean 3.9% below r²SCAN+rVV10's. PBEsol's wavenumbers lie a mean 4.6% below r²SCAN+rVV10's.", "positions_Å": "Si4 1.92 2.67 13.63; H75 1.83 3.59 14.81"}, "after_the_step": {"moving_atoms": "Ge₃SiH₅", "modes_given": "14 of 27", "bands": [{"assignment": "antisymmetric Ge–H stretch of GeH₃ on Ge", "at": "Ge83", "modes": 2, "harmonic_per_cm": {"r²SCAN+rVV10": 2150, "rev-vdW-DF2": 2073, "PBEsol": 2089}, "range_per_cm": [2131, 2162], "with_anharmonicity_per_cm": 2072, "harmonic_with_D_per_cm": 1532, "bond_Å": {"r²SCAN+rVV10": 1.528, "rev-vdW-DF2": 1.541, "PBEsol": 1.536}, "force_constant_eV_per_Å2": 15.8}, {"assignment": "Si–H stretch of SiH on Ge and two Si", "at": "Si4", "modes": 1, "harmonic_per_cm": {"r²SCAN+rVV10": 2150, "rev-vdW-DF2": 2072, "PBEsol": 2083}, "with_anharmonicity_per_cm": 2070, "harmonic_with_D_per_cm": 1546, "bond_Å": {"r²SCAN+rVV10": 1.494, "rev-vdW-DF2": 1.508, "PBEsol": 1.509}, "force_constant_eV_per_Å2": 15.9}, {"assignment": "symmetric Ge–H stretch of GeH₃ on Ge", "at": "Ge83", "modes": 1, "harmonic_per_cm": {"r²SCAN+rVV10": 2114, "rev-vdW-DF2": 2032, "PBEsol": 2052}, "with_anharmonicity_per_cm": 2036, "harmonic_with_D_per_cm": 1499, "normal_intensity_km_per_mol": {"r²SCAN+rVV10": 44, "rev-vdW-DF2": 44, "PBEsol": 37}, "in_plane_intensity_km_per_mol": {"PBEsol": 3.2}, "bond_Å": {"r²SCAN+rVV10": 1.532, "rev-vdW-DF2": 1.544, "PBEsol": 1.539}, "force_constant_eV_per_Å2": 15.5}, {"assignment": "Ge–H stretch of GeH on Ge and two Si", "at": "Ge5", "modes": 1, "harmonic_per_cm": {"r²SCAN+rVV10": 2056, "rev-vdW-DF2": 1969, "PBEsol": 1997}, "with_anharmonicity_per_cm": 1975, "harmonic_with_D_per_cm": 1463, "normal_intensity_km_per_mol": {"r²SCAN+rVV10": 11, "rev-vdW-DF2": 10, "PBEsol": 8.6}, "in_plane_intensity_km_per_mol": {"PBEsol": 120}, "bond_Å": {"r²SCAN+rVV10": 1.542, "rev-vdW-DF2": 1.557, "PBEsol": 1.549}, "force_constant_eV_per_Å2": 14.8}, {"assignment": "antisymmetric deformation of GeH₃ on Ge", "at": "Ge83", "modes": 2, "harmonic_per_cm": {"r²SCAN+rVV10": 876, "rev-vdW-DF2": 844, "PBEsol": 835}, "harmonic_with_D_per_cm": 623}, {"assignment": "umbrella of GeH₃ on Ge", "at": "Ge83", "modes": 1, "harmonic_per_cm": {"r²SCAN+rVV10": 780, "rev-vdW-DF2": 748, "PBEsol": 732}, "harmonic_with_D_per_cm": 559}, {"assignment": "bend of SiH on Ge and two Si", "at": "Si4", "modes": 2, "harmonic_per_cm": {"r²SCAN+rVV10": 627, "rev-vdW-DF2": 606, "PBEsol": 590}, "range_per_cm": [625, 630], "harmonic_with_D_per_cm": 472, "normal_intensity_km_per_mol": {"r²SCAN+rVV10": 1.4, "rev-vdW-DF2": 1.4, "PBEsol": 1.1}}, {"assignment": "bend of GeH on Ge and two Si", "at": "Ge5", "modes": 2, "harmonic_per_cm": {"r²SCAN+rVV10": 576, "rev-vdW-DF2": 556, "PBEsol": 548}, "range_per_cm": [573, 581], "harmonic_with_D_per_cm": 412, "normal_intensity_km_per_mol": {"r²SCAN+rVV10": 1.0, "rev-vdW-DF2": 1.1, "PBEsol": 0.8}}, {"assignment": "rock of GeH₃ on Ge", "at": "Ge83", "modes": 2, "harmonic_per_cm": {"r²SCAN+rVV10": 472, "rev-vdW-DF2": 451, "PBEsol": 443}, "range_per_cm": [468, 477], "harmonic_with_D_per_cm": 345, "normal_intensity_km_per_mol": {"r²SCAN+rVV10": 1.4, "rev-vdW-DF2": 1.3, "PBEsol": 1.2}}], "agreement": "rev-vdW-DF2's wavenumbers lie a mean 3.8% below r²SCAN+rVV10's, and it agrees on the order of 10 of 10 pairs of bands 20 to 200 cm⁻¹ apart. PBEsol's wavenumbers lie a mean 4.4% below r²SCAN+rVV10's, and it agrees on the order of 10 of 10 pairs of bands 20 to 200 cm⁻¹ apart.", "positions_Å": "Ge2 3.82 1.35 13.70; Si4 1.90 2.74 13.62; Ge5 5.80 2.75 13.64; H75 1.89 3.61 14.84; Ge83 3.95 0.38 15.92; H84 5.81 3.64 14.90; H85 3.00 1.19 16.81; H86 3.59 -1.09 16.04; H87 5.37 0.58 16.44"}, "difference_spectrum": {"about": "r²SCAN+rVV10's harmonic spectrum of the moving groups alone, after the step less before, for a field along the normal, with Gaussian lines 20 cm⁻¹ wide at half height. These are its largest peaks above 950 cm⁻¹ that come from the bands given, each as the km/mol of one line of the same height. A band that only shifts makes a loss beside a gain, though one of the two can be too low or too weak to be listed. Gases aren't included. Nor are any groups that were held, whose intensities can change by as much or more, as an adsorbate screens or turns them.", "peaks": [{"per_cm": 2150, "mostly": "Si–H stretch of SiH on Ge and two Si"}, {"per_cm": 2133, "mostly": "Si–H stretch of SiH on Ge and two Si"}, {"per_cm": 2113, "gain": 42, "mostly": "symmetric Ge–H stretch of GeH₃ on Ge"}, {"per_cm": 2056, "gain": 11, "mostly": "Ge–H stretch of GeH on Ge and two Si"}], "held_groups": "By PBEsol's forces in fields of ±0.1 V/Å, and with each bond as a local mode, the held bonds' stretches' summed normal intensity goes from 65 to 55 km/mol for 9 Si–H."}, "run_times": ["r²SCAN+rVV10 relaxation in VASP, after a rough warm-up in PBEsol, 2 runs (82 to 87 atoms): 713 to 776 s each on 32 vCPUs (AMD EPYC, Intel Xeon).", "r²SCAN+rVV10 force constants and dipole derivatives by finite differences in VASP, after a rough warm-up in PBEsol, 4 runs (82 to 87 atoms): 1,496 to 6,798 s each on 32 vCPUs (AMD EPYC, Intel Xeon).", "r²SCAN+rVV10 forces in two fields along the normal in VASP, after a rough warm-up in PBEsol, 2 runs (82 to 87 atoms): 462 to 654 s each on 32 vCPUs (AMD EPYC, Intel Xeon).", "rev-vdW-DF2 relaxation in VASP, after a rough warm-up in PBEsol, 2 runs (82 to 87 atoms): 658 to 665 s each on 16 vCPUs (AMD EPYC).", "rev-vdW-DF2 force constants and dipole derivatives by finite differences in VASP, after a rough warm-up in PBEsol, 3 runs (82 to 87 atoms): 2,779 to 6,460 s each on 16 vCPUs (AMD EPYC).", "rev-vdW-DF2 forces in two fields along the normal in VASP, after a rough warm-up in PBEsol, 2 runs (82 to 87 atoms): 529 to 811 s each on 16 vCPUs (AMD EPYC).", "PBEsol relaxation in VASP, after a rough warm-up in PBEsol, 2 runs (82 to 87 atoms): 452 to 460 s each on 16 vCPUs (AMD EPYC, Intel Xeon).", "PBEsol force constants and dipole derivatives by finite differences in VASP, after a rough warm-up in PBEsol, 3 runs (82 to 87 atoms): 1,174 to 3,251 s each on 16 vCPUs (AMD EPYC).", "PBEsol Born charges by perturbation theory in VASP, after a rough warm-up in PBEsol, 2 runs (82 to 87 atoms): 1,851 to 2,544 s each on 16 vCPUs (AMD EPYC).", "PBEsol forces in two fields along the normal in VASP, after a rough warm-up in PBEsol, 2 runs (82 to 87 atoms): 333 to 491 s each on 16 vCPUs (AMD EPYC)."]}